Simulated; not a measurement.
{"formula": "Sc5Ni2Al4", "space_group": "Pbam", "property": "optical response and colour of a metal", "method": {"name": "r²SCAN", "program": "dft", "known_error": "In our tests on 21 metals, its reflectance near 633 nm missed the measured one by 4 percentage points in the median, but by 19 to 28 in copper, TiN and AuAl₂, and in an earlier test by 38 in VN."}, "notes": ["The spectrum is that of independent particles, without local fields or spin–orbit coupling. The free electrons' damping isn't calculated, but taken as 0.1 eV. The transitions between bands are smeared by 0.1 eV, and their lifetimes, which would smooth peaks and dips, are left out.", "A reflectance is a flat surface's at normal incidence, and the colour is that of its mirror reflection in daylight. They and ε are means over polarisations. The film is free-standing and has that mean ε, and the sunlight is AM1.5G. The sphere is far smaller than the wavelength, and a value for a range is a mean over photon energy.", "The lowest plasmon is taken as the first energy at which ε₁ rises through zero with an ε₂ under 2, or under 5 if that zero is sharp. The strongest peak of energy loss can lie far higher. Over 8 eV ε₁ often grazes zero, so the plasmon can be many eV wide, and another zero could have counted. Its energy hasn't been tested against measurement."], "values": {"unscreened_plasma_energy_of_free_electrons_eV": 3.09, "least_unscreened_plasma_energy_over_polarisations_eV": 1.6, "polarisation_of_plasmon_and_onset": "along c", "lowest_plasmon_eV": 14.41, "interband_onset_eV": null, "reflectance_percent": {"450 nm": 51, "550 nm": 54, "633 nm": 53, "650 nm": 54}, "permittivity_at_633_nm": {"ε1": -0.02, "ε2": 19}, "interband_ε2": {"0.5 eV": 59, "0.75 eV": 36, "1 eV": 35, "1.25 eV": 29, "1.5 eV": 23, "2 eV": 19, "3 eV": 14, "5 eV": 7.7}, "plasmonic_quality_−ε1/ε2_at_633_nm": 0.0, "colour_CIELAB": {"L*": 78, "a*": -1, "b*": 2, "C*": 2}, "sunlight_absorbed_by_an_opaque_piece_percent": 43, "daylight_through_a_10_nm_film_percent": 24, "width_of_hyperbolic_range_eV": 0.0, "absorption_of_a_small_sphere_in_water_um2_per_um3": {"400 to 700 nm": 16, "700 to 1350 nm": 5.5}, "mean_interband_ε2_from_800_to_2500_nm": 34}, "structure": {"cell": {"a": 7.29, "b": 16.55, "c": 3.241}, "sites": [["Sc", "2a", 0, 0, 0], ["Sc", "4g", 0.1209, 0.4182, 0], ["Sc", "4g", 0.2445, 0.2212, 0], ["Ni", "4h", 0.0276, 0.3057, 0.5], ["Al", "4h", 0.0718, 0.8481, 0.5], ["Al", "4h", 0.208, 0.5724, 0.5]], "relaxed_in": "r²SCAN", "starting_structure": "a guess, made by putting other elements into a known structure and scaling its cell"}, "ground_state": {"method": "r²SCAN", "program": "dft", "energy_above_hull_meV_per_atom": 0, "magnetic_order": "none"}, "notes_on_the_results": {"notes": ["The free electrons' plasma energy is 3.09 eV (2.6 along a, 1.6 along b and 4.4 along c). The plasmon is given for light polarised along c, where the crystal conducts best. That polarisation's ε₁ first rises through zero at 1.43 eV, but with an ε₂ of 18 that is too damped to count as a plasmon. The lowest zero that is sharp, or has little loss, is the plasmon at 14.41 eV.", "For light polarised along c, the ε₂ of the transitions between bands is already over 1 at 0.3 eV, the lowest energy that is looked at, so no onset is given. A clear window, in which it stays under 1 just above the plasmon, is looked for only where the plasmon lies under 5 eV.", "At 633 nm, by axis, ε is −2.3 + 17i along a, 2.4 + 21i along b and −0.25 + 19i along c.", "The absorption of a small sphere of it in water has no strong, clear peak between 0.5 and 5 eV, but rises to 65 μm² per μm³ by 5 eV. The sphere's plasmon needs ε₁ near −3.5 and a small ε₂.", "From 0.3 eV, the lowest energy that is looked at, to 2.20 eV, ε₁ is negative for one polarisation and positive for another, and that is the widest of several such stretches. But to count as hyperbolic it has to be larger in size than ε₂ in both, and no such range is 0.05 eV wide. Within that stretch it comes nearest at 0.76 eV, where ε is 8.3 + 43i along a, 21 + 42i along b and −39 + 28i along c."]}, "run_times": {"this_property": ["r²SCAN single point with independent-particle optics (22 atoms, 160 k-points, 80-point k-mesh for the optics, 293 bands, k·p interpolation between the k-points): 1.8 min on 16 vCPUs (Intel Xeon)."]}}